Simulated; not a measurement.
{"formula": "Ra2CmMoO6", "space_group": "I4/mmm", "property": "orbital make-up of the electronic states", "method": {"name": "r²SCAN+U (U = 2.7 eV on Mo), with Löwdin's projections of the states", "program": "our DFT code", "known_error": "In our tests on eleven compounds of Cr to Ni, VASP's U, which acts on other orbitals than our DFT code's, gave the d states 1 to 9 points more of the valence edge, in one made the lowest empty state another band's, and moved the d states' centre up by up to 0.4 eV and the anion's p down by up to 0.6 in the five where those were compared, while another choice of orbitals often changes a share by 10 to 60% of itself."}, "notes": ["Our DFT code projects the states on free atoms' orbitals, made orthogonal by Löwdin's method, and our own script averages over energy, so counts and shares are approximate.", "A shell's centre is the mean energy of the middle 80% of its filled states, over all its element's atoms, and its marks are the means around their 10% and 90% points. Its count includes its share of the bonds, so a formally empty shell has one too.", "What a shell has below the lowest energy that is counted, as in the 2s bands of N, O and F, is left out, so its count can be short.", "Energies are from the valence-band top, and states are counted down to −12 eV. A shell may have gaps between its marks, so its centre is a mean and needn't be a level. Weight in a distant band can pull a mark far out, and the centre too.", "The U lowers the filled states of the shell that it acts on and raises the empty ones, so these figures depend on its size.", "In reality the 5f states of Cm are much changed by spin–orbit coupling and by correlation, which are left out, so their figures are only a rough guide.", "The shares of the highest filled and the lowest empty state are means over any states that are degenerate with them. Those within 0.3 eV can differ, since a flatter band nearby can outweigh that state.", "The rest of the states lies in shells that aren't named, such as most elements' outer s, or in no orbital, as between the atoms. Most metals' empty p shells aren't projected on, so their neighbours' counts and shares take in part of that weight.", "The empty d shell of Ra is projected on for the shares, and not for the counts.", "The d shells of Ra and Cm are wide enough to take in part of the neighbours' states, so their weight in the filled states can be too high.", "The remaining notes are on the crystal's structure and ground state.", "Nearly all the compounds of Cm and Ra from which the hull is built are copies of like elements' compounds, so a missing competing phase is likelier than usual.", "The gap in r²SCAN+U may be too narrow, but a U on Mo or W can also open a gap in a crystal that is really a metal.", "r²SCAN+U can choose the wrong magnetic order, or give one to a crystal that really has none."], "caution": "The crystal's structure or ground state is in some doubt; see the notes after the results.", "structure": {"cell": {"a": 6.132, "c": 8.504}, "sites": [["Ra", "4d", 0, 0.5, 0.25], ["Cm", "2a", 0, 0, 0], ["Mo", "2b", 0, 0, 0.5], ["O", "4e", 0, 0, 0.2748], ["O", "8h", 0.2662, 0.2662, 0]], "relaxed_in": "r²SCAN+U (U = 2.7 eV on Mo)", "starting_structure": "a guess, made by putting other elements into another crystal's structure, with its cell estimated from like compounds, by learned potentials and a fit to DFT's volumes"}, "values": {"filled_shells": {"Cm 6d": {"electrons_per_atom": 1.4, "centre_eV": -4.4, "lower_mark_eV": -9.2, "upper_mark_eV": -2.6}, "Cm 5f": {"electrons_per_atom": 7.1, "centre_eV": -1.79, "lower_mark_eV": -3.4, "upper_mark_eV": -1.1}, "Mo 4d": {"electrons_per_atom": 3.5, "centre_eV": -4.94, "lower_mark_eV": -6.2, "upper_mark_eV": -1.0}, "O 2p": {"electrons_per_atom": 5.0, "centre_eV": -3.62, "lower_mark_eV": -5.6, "upper_mark_eV": -2.0}}, "shares_within_0.3_eV_of_the_valence_band_top_percent": {"O 2p": 47, "Mo 4d": 45, "Ra 6d": 3, "Cm 5f": 1, "the rest": 3}, "shares_within_0.3_eV_of_the_conduction_band_bottom_percent": {"Mo 4d": 64, "O 2p": 14, "Cm 6d": 13, "Ra 6d": 5, "Cm 5f": 1, "the rest": 3}, "shares_of_the_highest_filled_state_percent": {"O 2p": 50, "Mo 4d": 46, "Ra 6d": 3, "the rest": 2}, "shares_of_the_lowest_empty_state_percent": {"Mo 4d": 68, "Cm 6d": 15, "O 2p": 8, "Ra 6d": 6, "the rest": 2}}, "ground_state": {"method": "r²SCAN+U", "program": "our DFT code", "energy_above_hull_meV_per_atom": 0, "magnetic_order": "antiferromagnetic"}, "notes_on_the_results": {"notes": ["The remaining notes are on the crystal's structure and ground state.", "The crystal's relaxation began in space group P-1 with 10 atoms in the primitive cell, and ended within 0.03 Å of the higher symmetry of space group I4/mmm.", "The electrons with a U may settle in several states, and this is the lowest that a search found in this cell."]}, "run_times": {"this_property": ["Our DFT code, r²SCAN+U single point with density of states, 2 runs (20 atoms, 100 k-points, 567-point k-mesh for the density of states, spin-polarised): 3.7 to 7.2 min each on 16 vCPUs (Intel Xeon).", "Of these, the runs added for the analysis of the shells (methods run: r²SCAN+U) used 1.9 vCPU-hours.", "Of these, the runs added for the analysis of the band edges (methods run: r²SCAN+U) used 60 vCPU-minutes.", "A calculation may also rest on runs that weren't added for it."]}}